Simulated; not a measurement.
{"formula": "CsNaTiO3", "space_group": "Cmcm", "property": "point defect", "of": {"defect": "Nb on Ti's site"}, "method": {"name": "r²SCAN supercell at one k-point, searched from several starting structures in PBEsol, relaxed in VASP, given its energies by single points in our DFT code, corrected for its size, and set against HSE06's band edges", "program": "VASP 6.6.1 for the supercells' structures, with our DFT code for their energies, our DFT code for the band edges and the permittivity, and pydefect 0.10.1 for the correction", "known_error": "Twenty donors' levels were 0.15 eV from measured ones on average, but the seven deeper than 0.1 eV were 0.4 off and the worst 1.4; formation energies were 0.5 eV off for Schottky and Frenkel pairs, nearly all in halides, and a like calculation of neutral oxygen vacancies was 0.8 eV off. All those tests but the oxygen vacancies' had VASP's energies for the supercells, and not our DFT code's. The cells weren't relaxed again in our DFT code, which would usually change the energies only slightly. A capture's relaxation and emission peak are more sensitive to that."}, "notes": ["Charges from +1 to −1 were calculated, in a supercell of 72 atoms whose images lie 11.2 Å apart. There, at one mean-value k-point, away from Γ, VASP relaxed ten defect structures with PBEsol, and then, with r²SCAN, the best at each charge that the defect held. A relaxation stops, often at its first step in the second functional, once it is predicted to gain under 4 meV more in the first or 8 meV in the second, and that gain is counted. One that runs out of steps may have up to 50 meV left. The size correction (after Kumagai and Oba) uses a static permittivity of 7.4 to 16.1 by axis.", "Where Nb has a partly filled d or f shell, its levels are less sure, since r²SCAN misplaces such a shell.", "Each charge's spin was chosen at a k-point that splits degenerate levels, and in PBEsol unless another came close there, so a higher one may be the true one. Only the nearest neighbours are listed, so longer bonds may be left out. In such a compound of Ti, HSE06's gap may be too wide as well as too narrow, and the levels' depths err with it. The edges' error also passes into the formation energies of charged states, and of those with a shallow or localised carrier.", "The remaining notes are on the crystal's structure and ground state.", "In a wide-gap oxide of Ti, V, Nb, Ta, Mo or W, the gap in r²SCAN is typically 0 to 15% below the measured edge of absorption, by our tests."], "caution": "Some of these results are doubtful; see the notes after them.", "structure": {"cell": {"a": 6.007, "b": 11.207, "c": 5.627}, "sites": [["Cs", "4c", 0, 0.2317, 0.25], ["Na", "4c", 0, 0.9265, 0.25], ["Ti", "4c", 0, 0.5484, 0.25], ["O", "4c", 0, 0.7045, 0.25], ["O", "8e", 0.2885, 0, 0]], "relaxed_in": "r²SCAN", "starting_structure": "a calculated one from the Materials Project"}, "values": {"host_band_gap_eV": 5.16, "stable_charges": [1, 0], "further_charges_may_be_stable": true, "transition_levels": [{"charges": "+1/0", "above_valence_band_eV": 4.22, "below_conduction_band_eV": 0.94}], "formation_energy_with_fermi_level_at_valence_band_top_eV": {"+1": -3.3, "0": 0.92}, "formation_energy_with_fermi_level_in_mid_gap_eV": -0.72, "growth_for_these_energies": {"favours_the_defect": "most", "chemical_potentials_from_elements_at_0_K_eV": {"Nb": -0.38, "Ti": -1.72}, "in_equilibrium_with": ["solid Cs₂TiO₃ (structure by analogy)", "solid Na₃NbO₄ from the Materials Project", "solid NaNbO₂ from the Materials Project"]}, "unpaired_electrons": {"+1": 0, "0": 1}, "capture_of_a_carrier": {"charge_before": 0, "captures": "hole", "zero_phonon_line_eV": 4.22, "relaxation_energy_eV": 0.95, "mean_phonon_energy_meV": 74, "huang_rhys_factor": null, "classical_barrier_to_nonradiative_capture_eV": null, "emission_peak_if_radiative_eV": 3.27, "emission_width_at_300_K_eV": 0.66}}, "ground_state": {"method": "r²SCAN", "program": "our DFT code", "energy_above_hull_meV_per_atom": 0, "magnetic_order": "none"}, "notes_on_the_results": {"notes": ["Aligned by the mean electrostatic potential, HSE06's valence-band top lies 0.71 eV below r²SCAN's, and its conduction-band bottom 0.53 eV above r²SCAN's, whose gap is 3.92 eV with the supercell's settings. Unless it is said below, a deep level stays put while those edges move, so its depth changes by that edge's shift.", "The formation energies and levels are from single points in our DFT code with r²SCAN, at the same k-point, on the structures that VASP relaxed: the perfect cell's and the defect's at charges of +1, 0 and −1. The elements' energies are our DFT code's too, as the chemical potentials are. The structures, the spins, the orbitals that decide which states count and the relaxation that follows a capture are VASP's. So are r²SCAN's own gap and band edges above, and the energy by which the perfect crystal traps a carrier, which therefore compares only roughly with the energies here.", "At a charge of +1, it has 5 O at 1.83 to 1.99 Å, where Ti had 5 O at 1.75 to 1.97 Å. At a charge of 0, with one unpaired electron and 72% of the atoms' spin on one Nb, it has 5 O at 1.85 to 2.08 Å, where Ti had 5 O at 1.75 to 1.97 Å. At a charge of −1, it has 5 O at 1.85 to 2.07 Å, where Ti had 5 O at 1.75 to 1.97 Å.", "At a charge of 0 the defect can capture a hole from the valence-band top, which frees 4.22 eV. The atoms then move, by 2.0 amu^½ Å in mass-weighted distance, and give 0.95 eV to phonons, so the emission peaks at 3.27 eV. Of that relaxation, 0.35 eV is the correction for the cell's size, mostly for the ions' polarisation beyond it. The motion and its forces are only those within the cell. By the forces that set off that motion, the phonons' mean energy is 74 meV. That makes the band 0.63 eV wide at half its height in the cold, and 0.66 eV at 300 K. The classical barrier to capture and the Huang–Rhys factor are too sensitive to the small forces that were left on the initial structure to be given. Any error in HSE06's gap passes into these energies. Stiff modes rule the phonons' mean energy, so a Huang–Rhys factor made from it would be a lower bound. This isn't the light of a transition within Nb's own d or f shells, which wasn't calculated. The hole is taken from its band's edge, though by this method it first traps itself in this crystal, by 0.64 eV, which would lower the zero-phonon line by as much. In our tests in GaN, this method's emission peaks were 0.15 to 0.9 eV too low.", "At a charge of −1, but for the move of the conduction-band bottom to HSE06's, electrons are bound hardly more deeply than in the perfect crystal, if at all, and may lie on the host. So that charge isn't counted. Whether a charge more negative than 0 is stable isn't known, since that turns on an energy that this method can't give.", "These numbers aren't settled, and are only for information. With the Fermi level at the valence-band top, the formation energy came out at 5.95 eV at a charge of −1. Counted from the valence-band top, the runs put the level (0/−1) at 5.02 eV.", "O₂ is taken as no richer than at 1000 K and 1 bar, and all else is at 0 K. With the Fermi level less than 3.30 eV above the valence-band top its energy is below zero, so it would form until it had pushed the Fermi level back."]}, "run_times": {"this_property": ["Our DFT code, r²SCAN single point (12 atoms, 48 k-points): 11 s on 4 vCPUs (Intel Xeon).", "Our DFT code, HSE06 single point with band energies, 2 runs (12 atoms, 36 k-points, bands at 1 k-point): 20 s each on 16 vCPUs (AMD EPYC).", "Our DFT code, r²SCAN single point with band energies (12 atoms, 90 k-points, bands at 4 k-points): 15 s on 4 vCPUs (Intel Xeon).", "Our DFT code, r²SCAN DFPT Γ-point phonons, permittivity and Born charges with their ground state (12 atoms, 48 k-points, further k-points of its own for the field's response): 19 s on 16 vCPUs (AMD EPYC).", "pydefect, finite-size charge corrections, 12 runs: 2 to 4 s each on 4 vCPUs, summing to 33 s.", "Our DFT code, r²SCAN single point, 4 runs (72 atoms, 1 k-point): from 51 s (charged cell) to 2.4 min (spin-polarised) on 4 vCPUs (Intel Xeon), summing to 5.6 min.", "Its runs, timed or not, include those on the perfect crystal, and any on an element, but not those behind its hull of competing phases."]}}